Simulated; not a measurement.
{"fragment": "Ti(cyclo[CCHCHCHCH])(N(CH3)2)3", "formula": "TiC11H22N3", "face": "γ-TiAl(110)", "about": "Part of a network of reactions for the thermal atomic layer deposition of TiAl on itself. The slab was cut from the crystal at rev-vdW-DF2's lattice (a = 2.808, c = 4.064 Å), and is 8.4 Å thick, with its lowest 57% of atoms held and Al outermost. Its indices are those of the usual four-atom cell, whose a is √2 times that one. In rev-vdW-DF2 it had the lowest surface energy, by only 1 to 3%, of 8 endings of 5 low-index faces that aren't polar, each in its smallest cell, at chemical potentials midway between those of the film's equilibria with its two neighbouring solids. In rev-vdW-DF2's tests of this slab with Cl, CO and an adatom, a finer k-mesh than the energies' moved an energy of adsorption by up to 0.02 eV (1.3%), a wider cell (where the site was the same) by 0.02 eV (1.4%), and more held layers by 0.09 eV (6.0%), where the percentages are of those energies' mean size. The film is taken to be this form of the crystal, though it may grow in another, or be amorphous. The clean slab has no moment in rev-vdW-DF2, but r²SCAN+rVV10 has a magnetic state that is 5 meV an atom lower, which isn't used.", "method": "Plane-wave PAW DFT. rev-vdW-DF2 made the structures and vibrations, from starts that learned potentials proposed, and r²SCAN+rVV10, optB88-vdW and RPBE are single points on those structures. optB88-vdW is close kin to rev-vdW-DF2, so their agreement shows little, and RPBE has no dispersion, so it binds large fragments too weakly. A star marks what is adsorbed. Each fragment is alone in its cell on a clean face, where a film that grows is crowded and rough. Energies are electronic, with no zero-point energy unless they say so. The slab is Al64Ti48, with its lowest 64 atoms held, in a cell of 1.83 nm² by 30 Å, with a dipole correction. Its k-mesh is 2×2 shifted for structures and 2×2 shifted for energies, which are extrapolated from a Gaussian smearing of 0.2 eV. Each energy had a search for lower electronic states. rev-vdW-DF2's also tested for a magnet, and the other methods have spin only where it found one. Free molecules and solids were relaxed in rev-vdW-DF2 too, in cells and meshes of their own, and each method has one cutoff for them and the slab. Atoms count as bonded within 1.22 times the sum of their covalent radii plus 0.1 Å, and hollows of different stacking aren't told apart. Wavenumbers are with the slab held still, so by the reduced mass the stretch of a bond to one of its atoms is too low, by up to about half where that atom is much the lighter.", "search": "The learned potential PET-MAD relaxed 112 starts, which were made by docking it at random sites. It then tried 96 changes to the lowest. Another learned potential relaxed 144 more starts. DFT relaxed 4 of the proposed structures.", "known_errors": ["Against 9 binding energies of H, O and small molecules on Ru, Rh and Ir, derived from measurements, the mean absolute error was 0.33 eV (29% of the mean size) in rev-vdW-DF2, 0.49 (43%) in r²SCAN+rVV10, 0.33 (29%) in optB88-vdW and 0.29 (25%) in RPBE. In rev-vdW-DF2, all of them were too strong. RPBE's error is mostly that of NH₃ and two alkanes, which it binds too weakly or not at all. In rev-vdW-DF2, 7 differences between them of over 0.2 eV (0.61 on average) were 25% off, and 100% had the right sign. So rev-vdW-DF2 missed our pass mark (0.2 eV and 25%, with differences under 50% off and 85% right in sign). Trends between faces are barely tested. No measured case had a halogen, a precursor or a large ligand, or was on Mo or a compound.", "In all 26 whole reactions that were checked against tabulated enthalpies (of metal halides, carbonyls and RuO₄), all four methods put the way from the gaseous precursor to the film too far uphill, by a mean 1.6 to 1.9 eV a molecule (47% to 57% of the mean size). Their spread doesn't show this error, and how it's shared among the steps is unknown.", "A random 75 early fragments were searched again, about three times as hard and from another seed. In rev-vdW-DF2 that found a state over 0.1 eV lower (3% of a mean formation energy) in 6 of them, by at most 0.8 eV. The larger ones among them had had about 50 to 65 starts on PET-MAD, where later ones have 112."], "first_starts_that_became_something_else_on_PET-MAD": {"Ti(cyclo[CCHCHCHCH])(N(CH3)2)2* + N(CH3)2*": 5, "Ti(cyclo[CCCHCHCH])(N(CH3)2)3* + H*": 3, "Ti(cyclo[C(N(CH3)2)CHCHCHCH])(N(CH3)2)2*": 2, "Ti(cyclo[CCH(N(CH3)2)CHCHCH])(N(CH3)2)2*": 2, "others": 3}, "formation_energy_eV": {"reaction": "Ti(solid) + 11 CH4(g) + 3 NH3(g) → Ti(cyclo[CCHCHCHCH])(N(CH3)2)3* + 15.5 H2(g)", "rev-vdW-DF2": 8.44, "r²SCAN+rVV10": 9.71, "optB88-vdW": 7.96, "RPBE": 12.78, "range": "4.82 eV, 50% of their mean size (1.75 eV without RPBE)", "signs": "agree"}, "in_rev-vdW-DF2": {"bonded": "Ti to 3 Al; N to 1 Al (×2); C to 1 Al (×2)", "bonds_to_the_slab_Å": {"Ti1–Al(s)": [2.88, 3.19, 3.22], "N6–Al(s)": [2.0], "N15–Al(s)": [2.01], "C29–Al(s)": [2.13], "C36–Al(s)": [2.29]}, "own_bonds_Å": {"Ti1–N6": 2.19, "C2–N6": 1.48, "N6–C7": 1.48, "Ti1–N15": 2.17, "C11–N15": 1.48, "N15–C16": 1.47, "Ti1–N24": 1.94, "C20–N24": 1.46, "N24–C25": 1.46, "Ti1–C29": 2.1, "C29–C30": 1.44, "C30–C32": 1.4, "C32–C34": 1.41, "C29–C36": 1.48, "C34–C36": 1.41}, "bader_charge_e": -1.51, "bader_charges_e": {"Ti1": 1.77, "C2": 0.29, "N6": -1.34, "C7": 0.29, "C11": 0.29, "N15": -1.34, "C16": 0.29, "C20": 0.34, "N24": -1.07, "C25": 0.33, "C29": -0.83, "C30": -0.07, "C32": -0.05, "C34": -0.09, "C36": -0.37}, "work_function_eV": {"clean": 4.27, "with_it": 3.58}, "largest_move_of_a_slab_atom_Å": 0.29, "poses_and_their_eV_above_it_on_the_structures_mesh": [["Ti to 3 Al; N to 1 Al (×2); C to 1 Al (×2)", 0.0], ["N to 1 Al; C to 1 Al", 0.19], ["Ti to 2 Al; N to 1 Al (×2); C to 1 Al (×2)", 0.24], ["Ti to 3 Al; N to 1 Al (×2); C to 1 Al (×3)", 0.27]], "structure_Å": "Ti1 0.00 0.00 2.31; C2 2.87 0.80 2.99; H3 3.16 -0.19 2.59; H4 2.61 0.68 4.05; H5 3.75 1.46 2.90; N6 1.73 1.35 2.23; C7 1.46 2.69 2.80; H8 1.43 2.65 3.90; H9 2.24 3.41 2.50; H10 0.50 3.10 2.44; C11 -2.90 -0.72 2.99; H12 -2.79 -1.71 2.54; H13 -2.56 -0.76 4.04; H14 -3.98 -0.47 2.97; N15 -2.15 0.29 2.22; C16 -2.57 1.62 2.69; H17 -1.96 2.42 2.23; H18 -2.51 1.69 3.79; H19 -3.62 1.82 2.41; C20 0.51 -1.17 5.11; H21 1.32 -0.83 5.78; H22 0.87 -2.03 4.54; H23 -0.32 -1.51 5.76; N24 0.07 -0.08 4.25; C25 -0.30 1.05 5.07; H26 0.53 1.35 5.74; H27 -0.58 1.93 4.48; H28 -1.16 0.80 5.73; C29 0.39 -2.06 2.11; C30 -0.42 -3.14 2.60; H31 -1.50 -3.15 2.62; C32 0.38 -4.22 3.00; H33 0.02 -5.17 3.39; C34 1.73 -3.87 2.77; H35 2.60 -4.48 3.00; C36 1.77 -2.59 2.18; H37 2.67 -1.99 2.08; Al(s) 2.04 1.41 0.26; Al(s) -2.43 -0.02 0.25; Al(s) -0.24 -1.83 0.09; Al(s) 2.04 -3.49 0.09"}, "run_times": ["a search for a fragment's poses with the learned potential PET-MAD (149 atoms): 2,513 s on 16 vCPUs (Intel Xeon).", "relaxations with a learned potential, and not DFT (149 atoms): 47 s on one shared H100.", "rev-vdW-DF2 relaxation of a slab, 5 runs (112 to 149 atoms): 58 to 983 s each on 16 vCPUs (AMD EPYC, Intel Xeon).", "rev-vdW-DF2 single point on a slab, with a search for lower electronic states, 3 runs (112 to 149 atoms): 33 to 1,277 s each on 16 vCPUs (AMD EPYC, Intel Xeon).", "r²SCAN+rVV10 single point on a slab, with a search for lower electronic states, 2 runs (112 to 149 atoms): 129 to 147 s each on 16 vCPUs (AMD EPYC).", "optB88-vdW single point on a slab, with a search for lower electronic states, 2 runs (112 to 149 atoms): 51 to 131 s each on 16 vCPUs (AMD EPYC, Intel Xeon).", "RPBE single point on a slab, with a search for lower electronic states, 2 runs (112 to 149 atoms): 94 to 155 s each on 16 vCPUs (Intel Xeon).", "rev-vdW-DF2 force constants of an adsorbate by finite differences in the DFT code, 7 runs (149 atoms): 844 to 3,382 s each on 16 vCPUs (AMD EPYC, Intel Xeon)."]}